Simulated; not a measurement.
{"formula": "Ca2YNbO6", "space_group": "P2_1/c", "property": "Seebeck coefficient against doping and temperature", "of": {"carriers": "holes"}, "method": {"name": "Boltzmann equation at a constant relaxation time, on r²SCAN's bands with spin–orbit coupling", "program": "Our DFT code and BoltzTraP2 26.3.1", "known_error": "In our only tests with gaps over 1 eV in r²SCAN, on three oxides and TiCoSb, whose gaps reach 2.2 eV, it fell short of all 14 measured coefficients, typically by a third. Our checks add no k-points between the lines that a note describes, so a value can occasionally be off by several times what they show, above all where many bands cross near an edge, as in a supercell."}, "notes": ["Each mass is that of one parabolic band with as many holes and the same conductivity or Seebeck coefficient.", "The values without an axis are for grains of all orientations side by side. In so low a symmetry the axes are the conductivity's principal ones, which are found anew at each doping and temperature.", "While one sign of carrier conducts, the coefficient depends on how the relaxation time changes with energy, and not on its length. The second set of values has scattering in proportion to the density of states, which in doped crystals missed measurements by more, nearly always falling short, and sometimes had the wrong sign.", "Doping only moves the Fermi level in the static crystal's bands, which is crude at 10²¹ per cm³. Phonon drag and polarons are left out, and whether the crystal can be so doped or so heated isn't calculated.", "The remaining notes are on the crystal's structure and ground state.", "In a wide-gap oxide of Ti, V, Nb, Ta, Mo or W, the gap in r²SCAN is typically 0 to 15% below the measured edge of absorption, by our tests."], "caution": "Some of these results are doubtful; see the notes after them.", "structure": {"cell": {"a": 5.582, "b": 5.817, "c": 9.787, "beta": 124.66}, "sites": [["Ca", "4e", 0.2618, 0.0546, 0.7465], ["Y", "2a", 0, 0, 0], ["Nb", "2d", 0.5, 0, 0.5], ["O", "4e", 0.1531, 0.0489, 0.2666], ["O", "4e", 0.2655, 0.6835, 0.0548], ["O", "4e", 0.3877, 0.2148, 0.0663]], "relaxed_in": "r²SCAN", "starting_structure": "a calculated one from the Materials Project"}, "values": {"net_doping_per_cm3": [1e+18, 1e+19, 1e+20, 1e+21], "seebeck_coefficient_microvolt_per_K": {"300 K": [766, 567, 370, 177], "600 K": [829, 631, 433, 235], "900 K": [869, 670, 472, 274]}, "seebeck_coefficient_with_scattering_by_density_of_states_microvolt_per_K": {"300 K": [718, 520, 324, 142], "600 K": [795, 597, 399, 203], "900 K": [837, 638, 440, 243]}, "seebeck_coefficient_by_axis_microvolt_per_K": {"best conducting": {"300 K": [754, 555, 358, 165], "600 K": [816, 618, 420, 222], "900 K": [851, 653, 454, 256]}, "second": {"300 K": [793, 595, 397, 200], "600 K": [847, 649, 450, 252], "900 K": [891, 692, 494, 297]}, "third": {"300 K": [796, 598, 400, 206], "600 K": [858, 660, 461, 263], "900 K": [899, 701, 502, 305]}}, "conductivity_over_relaxation_time_1e18_per_ohm_m_s": {"300 K": [0.0063, 0.063, 0.63, 5.9], "600 K": [0.0047, 0.047, 0.47, 4.5], "900 K": [0.0036, 0.036, 0.36, 3.5]}, "conductivity_over_relaxation_time_by_axis_1e18_per_ohm_m_s": {"best conducting": {"300 K": [0.013, 0.13, 1.3, 12], "600 K": [0.009, 0.09, 0.9, 8.4], "900 K": [0.0065, 0.065, 0.65, 6.1]}, "second": {"300 K": [0.0032, 0.032, 0.32, 3.3], "600 K": [0.0028, 0.028, 0.28, 2.8], "900 K": [0.0024, 0.024, 0.24, 2.3]}, "third": {"300 K": [0.0024, 0.024, 0.24, 2.5], "600 K": [0.0023, 0.023, 0.23, 2.2], "900 K": [0.002, 0.02, 0.2, 2.0]}}, "fermi_level_below_the_valence_band_top_eV": {"300 K": [-0.17, -0.11, -0.05, 0.02], "600 K": [-0.39, -0.28, -0.16, -0.03], "900 K": [-0.64, -0.46, -0.28, -0.1]}, "conductivity_mass_in_electron_masses": {"300 K": [4.4, 4.4, 4.5, 4.8], "600 K": [6.0, 6.0, 6.0, 6.3], "900 K": [7.8, 7.8, 7.8, 8.1]}, "seebeck_mass_in_electron_masses": {"300 K": [8.2, 8.2, 8.2, 7.8], "600 K": [6.7, 6.7, 6.7, 6.5], "900 K": [6.1, 6.1, 6.1, 6.0]}, "highest_power_factor_over_relaxation_time_1e10_W_per_m_K2_s": {"300 K": 19, "600 K": 25, "900 K": 26}, "doping_at_that_power_factor_per_cm3": {"300 K": 1e+21, "600 K": 1e+21, "900 K": 1e+21}, "seebeck_coefficient_at_that_power_factor_microvolt_per_K": {"300 K": 177, "600 K": 235, "900 K": 274}, "gap_of_these_bands_eV": 3.96}, "ground_state": {"method": "r²SCAN", "program": "our DFT code", "energy_above_hull_meV_per_atom": 10, "magnetic_order": "none"}, "notes_on_the_results": {"notes": ["The bands have a gap of 3.96 eV, against a gap of 3.97 eV without spin–orbit coupling.", "Within 0.3 eV of their top, the valence bands have maxima at the zone-boundary point k = (0.5, 0, 0) (one valley), at the zone-boundary point k = (0, 0.5, 0.5) (one valley, 0.05 eV lower), at Γ (one valley, 0.09 eV lower), at the zone-boundary point k = (0.5, 0, 0) (one valley, 0.10 eV lower) and further off at other points. Here k is in the reciprocal axes of the conventional cell. Valleys with a barrier of under 15 meV between them count as one. Where two bands cross, the interpolation can make the crossing look like a valley.", "The sums count the calculated bands' states within 1.2 eV of the band edges, with BoltzTraP2's limit on the Fermi function's argument (fd._FD_XMAX) set to 60. For the second set, our script finds the mean squared velocity at each energy in bins of 0.005 meV, on up to eight randomly shifted k-meshes.", "BoltzTraP2 interpolated the bands from 660 k-points that symmetry leaves distinct, and misses further points near the edges by about 2 meV. The crystal's lattice planes lie up to 8.0 Å apart, so each k-point near a band edge was put on a line of 12 across the zone, at right angles to those planes. As a check, the sums were repeated with lines of half as many, and with a Fourier series that is smoother from one line to the next, each time with other random shifts. That changes the given tables of Seebeck coefficients and conductivities by 3% or less, with a coefficient's size taken as at least 86 μV/K and at most 500.", "The highest power factor is sought among the dopings of 10¹⁷ to 10²¹ per cm³ that give the coefficient the carriers' own sign, and leave the Fermi level within 0.5 eV of the gap. At 300, 600 and 900 K it is still rising at one of those limits.", "The remaining notes are on the crystal's structure and ground state.", "An estimate puts this formula's other structure higher. It rests on a stored DFT result in VASP's r²SCAN, shifted by a fit to the scale of our DFT code's r²SCAN. Only the shift depends on a structure that a learned potential relaxed."]}, "run_times": {"this_property": ["Our DFT code, r²SCAN+SOC single point with band energies, 2 runs (20 atoms, 36 k-points): 17 s (bands at 48 k-points) and 56 s (bands at 226 k-points) on 16 vCPUs (AMD EPYC).", "Our DFT code, r²SCAN+SOC single point with band energies, 2 runs (20 atoms, 36 k-points, bands at 216 k-points): 3.5 to 4.0 min each on 16 vCPUs (Intel Xeon).", "BoltzTraP2, band interpolation and Boltzmann transport, 3 runs (20 atoms, 23 bands): from 23 s to 26 s (both of those: 660 irreducible k-points) on 4 vCPUs (AMD EPYC), summing to 73 s.", "BoltzTraP2, band interpolation and search for valleys (20 atoms, 23 bands, 234 irreducible k-points): 2 s on 4 vCPUs (AMD EPYC).", "Together these used 2.4 vCPU-hours."]}}